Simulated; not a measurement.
{"fragment": "cyclo[C(CH2CH3)(O)CHCHCHCH]", "formula": "C7H9O", "face": "Ir(111)", "about": "Part of a network of reactions for the thermal atomic layer deposition of Ir on itself. The slab was cut from the crystal at rev-vdW-DF2's lattice (a = 3.859 Å), and is 11.1 Å thick, with its lowest 67% of atoms held. In rev-vdW-DF2's tests of this slab with Cl, CO and an adatom, a finer k-mesh than the energies' moved an energy of adsorption by up to 0.02 eV (1.0%), a wider cell (where the site was the same) by 0.05 eV (2.3%), and more held layers by 0.06 eV (2.9%), where the percentages are of those energies' mean size.", "method": "Plane-wave PAW DFT. rev-vdW-DF2 made the structures and vibrations, from starts that learned potentials proposed, and r²SCAN+rVV10, optB88-vdW and RPBE are single points on those structures. optB88-vdW is close kin to rev-vdW-DF2, so their agreement shows little, and RPBE has no dispersion, so it binds large fragments too weakly. A star marks what is adsorbed. Each fragment is alone in its cell on a clean face, where a film that grows is crowded and rough. Energies are electronic, with no zero-point energy unless they say so. The slab is Ir96, with its lowest 64 atoms held, in a cell of 1.03 nm² by 30 Å, with a dipole correction. Its k-mesh is 2×2 shifted for structures and 3×3 shifted for energies, which are extrapolated from a Gaussian smearing of 0.2 eV. Each energy had a search for lower electronic states. rev-vdW-DF2's also tested for a magnet, and the other methods have spin only where it found one. Free molecules and solids were relaxed in rev-vdW-DF2 too, in cells and meshes of their own, and each method has one cutoff for them and the slab. Atoms count as bonded within 1.22 times the sum of their covalent radii plus 0.1 Å, and hollows of different stacking aren't told apart. Wavenumbers are with the slab held still, so by the reduced mass the stretch of a bond to one of its atoms is too low, by up to about half where that atom is much the lighter.", "search": "The learned potential PET-MAD relaxed 112 starts, which were made by docking it at random sites. It then tried 96 changes to the lowest. Another learned potential relaxed 144 more starts. DFT relaxed 3 of the proposed structures.", "known_errors": ["Against 9 binding energies of H, O and small molecules on Ru, Rh and Ir, derived from measurements, the mean absolute error was 0.33 eV (29% of the mean size) in rev-vdW-DF2, 0.49 (43%) in r²SCAN+rVV10, 0.33 (29%) in optB88-vdW and 0.29 (25%) in RPBE. In rev-vdW-DF2, all of them were too strong. RPBE's error is mostly that of NH₃ and two alkanes, which it binds too weakly or not at all. In rev-vdW-DF2, 7 differences between them of over 0.2 eV (0.61 on average) were 25% off, and 100% had the right sign. So rev-vdW-DF2 missed our pass mark (0.2 eV and 25%, with differences under 50% off and 85% right in sign). Trends between faces are barely tested. No measured case had a halogen, a precursor or a large ligand, or was on Mo or a compound.", "A random 75 early fragments were searched again, about three times as hard and from another seed. In rev-vdW-DF2 that found a state over 0.1 eV lower (3% of a mean formation energy) in 6 of them, by at most 0.8 eV. The larger ones among them had had about 50 to 65 starts on PET-MAD, where later ones have 112."], "first_starts_that_became_something_else_on_PET-MAD": {"[CH3][CH2][C]12[CH][CH][CH][CH]1[O]2*": 8, "CH3CH2C(O)CHCHCHCH*": 7, "cyclo[C(CH2CH3)(O)CCHCHCH]* + H*": 5, "[CH3][CH2][C]12[CH2][C][CH][CH]1[O]2*": 1, "others": 2}, "formation_energy_eV": {"reaction": "7 CH4(g) + H2O(g) → cyclo[C(CH2CH3)(O)CHCHCHCH]* + 10.5 H2(g)", "rev-vdW-DF2": 5.52, "r²SCAN+rVV10": 6.1, "optB88-vdW": 5.55, "RPBE": 8.39, "range": "2.87 eV, 45% of their mean size (0.58 eV without RPBE)", "signs": "agree"}, "in_rev-vdW-DF2": {"bonded": "O to 1 Ir; C to 1 Ir (×4)", "bonds_to_the_slab_Å": {"O9–Ir(s)": [1.98], "C10–Ir(s)": [2.11], "C12–Ir(s)": [2.25], "C14–Ir(s)": [2.24], "C16–Ir(s)": [2.11]}, "own_bonds_Å": {"C1–C5": 1.53, "C5–C8": 1.55, "C8–O9": 1.41, "C8–C10": 1.56, "C10–C12": 1.49, "C12–C14": 1.43, "C8–C16": 1.56, "C14–C16": 1.49}, "bader_charge_e": -0.5, "bader_charges_e": {"C1": 0.03, "C5": 0.05, "C8": 0.53, "O9": -0.92, "C10": -0.1, "C12": -0.09, "C14": -0.09, "C16": -0.1}, "work_function_eV": {"clean": 5.75, "with_it": 4.83}, "d_band_centre_of_the_bonded_atoms_when_clean_eV": -2.13, "largest_move_of_a_slab_atom_Å": 0.23, "wavenumbers_cm-1": "80 94 133 138 157 188 261 293 366 395 431 465 539 621 635 664 709 765 777 820 874 917 936 939 955 957 983 1017 1035 1045 1088 1110 1190 1213 1261 1271 1302 1335 1360 1417 1446 1453 2927 2950 2963 3002 3009 3020 3028 3068 3080", "poses_and_their_eV_above_it_on_the_structures_mesh": [["O to 1 Ir; C to 1 Ir (×4)", 0.0], ["O to 1 Ir; C to 1 Ir (×4)", 0.04], ["O to 1 Ir; C to 1 Ir (×4)", 0.06]], "structure_Å": "C1 0.00 0.00 4.66; H2 -0.85 -0.52 4.21; H3 0.90 -0.60 4.48; H4 -0.15 0.03 5.75; C5 0.12 1.41 4.10; H6 -0.78 2.00 4.36; H7 0.99 1.94 4.55; C8 0.27 1.47 2.56; O9 -0.87 0.82 2.05; C10 1.63 0.88 2.10; H11 1.93 -0.06 2.59; C12 2.61 2.00 2.22; H13 3.59 1.87 2.68; C14 1.89 3.24 2.22; H15 2.27 4.15 2.68; C16 0.43 2.95 2.11; H17 -0.23 3.66 2.62; Ir(s) -1.17 0.65 0.10; Ir(s) 1.58 0.60 0.02; Ir(s) 2.89 3.00 0.23; Ir(s) 0.14 3.06 0.02"}, "run_times": ["a search for a fragment's poses with the learned potential PET-MAD (113 atoms): 934 s on 16 vCPUs (AMD EPYC).", "relaxations with a learned potential, and not DFT (113 atoms): 17 s on one shared H100.", "rev-vdW-DF2 relaxation of a slab, 4 runs (96 to 113 atoms): 58 to 324 s each on 16 vCPUs (AMD EPYC).", "rev-vdW-DF2 single point on a slab, with a search for lower electronic states, 3 runs (96 to 113 atoms): 37 to 926 s each on 16 vCPUs (AMD EPYC).", "r²SCAN+rVV10 single point on a slab, with a search for lower electronic states, 2 runs (96 to 113 atoms): 276 to 394 s each on 16 vCPUs (AMD EPYC).", "optB88-vdW single point on a slab, with a search for lower electronic states, 2 runs (96 to 113 atoms): 70 to 167 s each on 16 vCPUs (AMD EPYC).", "RPBE single point on a slab, with a search for lower electronic states, 2 runs (96 to 113 atoms): 52 to 109 s each on 16 vCPUs (AMD EPYC).", "rev-vdW-DF2 force constants of an adsorbate by finite differences in the DFT code, 3 runs (113 atoms): 1,107 to 1,213 s each on 16 vCPUs (AMD EPYC)."]}